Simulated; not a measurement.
{"series": "Wet etching by H₃PO₄, with 4 further water molecules: Ga(OH)₂(H₂O) bound to an element of group V", "what_changes": "the group that leaves", "about": "These values are gathered from the members' own records, and the series may have further members that aren't given here. A pair of members is compared in the methods that have both. The methods disagree on it if two put it in opposite orders, each by more than any stated margin, and it's otherwise too close to tell if one is within that margin. Signs are counted likewise. A percentage is null where the mean size is within the margin. Agreement between methods doesn't show that they're right.", "quantities": [{"quantity": "the free-energy barrier at 25 °C, in kJ/mol, as the largest rise from the separate reactants, their complex or an intermediate", "methods_and_checks": ["Each cluster is a free molecule, whose name gives the bond that breaks after a dash, or as atoms 1 and 2 of its SMILES, and one step's rate isn't a film's etch rate. The functionals' values are def2-TZVPD single points by PySCF 2.15.1, in SMD water unless another continuum is named, on B3LYP-D4's structures, which a learned potential proposed, and with B3LYP-D4's vibrations. Any CCSD(T) is Psi4 1.11's DLPNO, with MP2's correction to the basis limit and ωB97M-V's solvation. The separate reactants are the cluster alone, and the etchant with its waters, each at 1 mol/L but for water, which is pure. Every method's barrier is along the path whose top is the lowest found by ωB97M-V, though it may start from a minimum beside that path, and every method's highest free energy is on that same path, which needn't be the lowest by the other methods. These calculations missed their check against measurements. ωB97M-V's barriers are 13 kJ/mol (17%) off on average for molecules in water, and order 49 of 53 clearly different pairs rightly, but its differences are about as far off as the measured ones are large. Against films' etch rates it's 27 kJ/mol (30%) off for Si, Ge and their compounds, and 44 (54%) too low for metals' oxides. It orders only 24 of 35 clear pairs of films rightly, and wrongly makes nitride faster than silica in dilute HF, and Ge slower than Si in H₂O₂.", "A metal starts with at most four neighbours here, fewer than it has in many solids, and so may react far more easily than its film. Its levels include its uptake of water, which is taken to be fast, so they aren't like for like with a nonmetal's. It can take up only the case's own few waters, which it shares with any second metal, so it may still have too few."], "members": [{"member": "Ga(OH)₂(H₂O)–PH₂", "note": "Binding first.", "ωB97M-V": 66.0, "PBE0-D3(BJ)": 62.3, "r²SCAN-D4": 52.0, "LC-ωPBE-D3(BJ)": 55.7, "ωB97M-V in C-PCM": 69.8}, {"member": "Ga(OH)₂(H₂O)–AsH₂", "note": "Binding first.", "ωB97M-V": 81.5, "PBE0-D3(BJ)": 70.7, "r²SCAN-D4": 67.6, "LC-ωPBE-D3(BJ)": 64.7, "ωB97M-V in C-PCM": 106.1}], "agreement": {"margin": 4.0, "all methods": {"on_each_member's_sign": {"agree": 2, "disagree": 0}, "on_each_pair's_order": {"agree": 1, "disagree": 0}}, "PBE0-D3(BJ) against ωB97M-V": {"on_each_member's_sign": {"agree": 2, "disagree": 0}, "on_each_pair's_order": {"agree": 1, "disagree": 0}, "mean_difference": -7.25, "mean_absolute_difference_as_percent_of_the_mean_size": 9.8, "mean_absolute_difference_in_changes_between_members_as_percent_of_their_mean_size": 45.8}, "r²SCAN-D4 against ωB97M-V": {"on_each_member's_sign": {"agree": 2, "disagree": 0}, "on_each_pair's_order": {"agree": 1, "disagree": 0}, "mean_difference": -14.0, "mean_absolute_difference_as_percent_of_the_mean_size": 18.9, "mean_absolute_difference_in_changes_between_members_as_percent_of_their_mean_size": 0.6}, "LC-ωPBE-D3(BJ) against ωB97M-V": {"on_each_member's_sign": {"agree": 2, "disagree": 0}, "on_each_pair's_order": {"agree": 1, "disagree": 0}, "mean_difference": -13.5, "mean_absolute_difference_as_percent_of_the_mean_size": 18.4, "mean_absolute_difference_in_changes_between_members_as_percent_of_their_mean_size": 41.9}, "ωB97M-V in C-PCM against ωB97M-V": {"on_each_member's_sign": {"agree": 2, "disagree": 0}, "on_each_pair's_order": {"agree": 1, "disagree": 0}, "mean_difference": 14.2, "mean_absolute_difference_as_percent_of_the_mean_size": 19.3, "mean_absolute_difference_in_changes_between_members_as_percent_of_their_mean_size": 134.2}}}, {"quantity": "the path's highest free energy above the separate reactants at 25 °C, in kJ/mol", "methods_and_checks": ["Each cluster is a free molecule, whose name gives the bond that breaks after a dash, or as atoms 1 and 2 of its SMILES, and one step's rate isn't a film's etch rate. The functionals' values are def2-TZVPD single points by PySCF 2.15.1, in SMD water unless another continuum is named, on B3LYP-D4's structures, which a learned potential proposed, and with B3LYP-D4's vibrations. Any CCSD(T) is Psi4 1.11's DLPNO, with MP2's correction to the basis limit and ωB97M-V's solvation. The separate reactants are the cluster alone, and the etchant with its waters, each at 1 mol/L but for water, which is pure. Every method's barrier is along the path whose top is the lowest found by ωB97M-V, though it may start from a minimum beside that path, and every method's highest free energy is on that same path, which needn't be the lowest by the other methods. These calculations missed their check against measurements. ωB97M-V's barriers are 13 kJ/mol (17%) off on average for molecules in water, and order 49 of 53 clearly different pairs rightly, but its differences are about as far off as the measured ones are large. Against films' etch rates it's 27 kJ/mol (30%) off for Si, Ge and their compounds, and 44 (54%) too low for metals' oxides. It orders only 24 of 35 clear pairs of films rightly, and wrongly makes nitride faster than silica in dilute HF, and Ge slower than Si in H₂O₂.", "A metal starts with at most four neighbours here, fewer than it has in many solids, and so may react far more easily than its film. Its levels include its uptake of water, which is taken to be fast, so they aren't like for like with a nonmetal's. It can take up only the case's own few waters, which it shares with any second metal, so it may still have too few."], "members": [{"member": "Ga(OH)₂(H₂O)–PH₂", "ωB97M-V": 30.8, "PBE0-D3(BJ)": 16.4, "r²SCAN-D4": 6.6, "LC-ωPBE-D3(BJ)": 18.2, "ωB97M-V in C-PCM": 25.9}, {"member": "Ga(OH)₂(H₂O)–AsH₂", "ωB97M-V": 47.0, "PBE0-D3(BJ)": 25.6, "r²SCAN-D4": 22.9, "LC-ωPBE-D3(BJ)": 28.1, "ωB97M-V in C-PCM": 61.6}], "agreement": {"margin": 4.0, "all methods": {"on_each_member's_sign": {"agree": 2, "disagree": 0}, "on_each_pair's_order": {"agree": 1, "disagree": 0}}, "PBE0-D3(BJ) against ωB97M-V": {"on_each_member's_sign": {"agree": 2, "disagree": 0}, "on_each_pair's_order": {"agree": 1, "disagree": 0}, "mean_difference": -17.9, "mean_absolute_difference_as_percent_of_the_mean_size": 46.0, "mean_absolute_difference_in_changes_between_members_as_percent_of_their_mean_size": 43.2}, "r²SCAN-D4 against ωB97M-V": {"on_each_member's_sign": {"agree": 2, "disagree": 0}, "on_each_pair's_order": {"agree": 1, "disagree": 0}, "mean_difference": -24.2, "mean_absolute_difference_as_percent_of_the_mean_size": 62.1, "mean_absolute_difference_in_changes_between_members_as_percent_of_their_mean_size": 0.6}, "LC-ωPBE-D3(BJ) against ωB97M-V": {"on_each_member's_sign": {"agree": 2, "disagree": 0}, "on_each_pair's_order": {"agree": 1, "disagree": 0}, "mean_difference": -15.8, "mean_absolute_difference_as_percent_of_the_mean_size": 40.5, "mean_absolute_difference_in_changes_between_members_as_percent_of_their_mean_size": 38.9}, "ωB97M-V in C-PCM against ωB97M-V": {"on_each_member's_sign": {"agree": 2, "disagree": 0}, "on_each_pair's_order": {"agree": 1, "disagree": 0}, "mean_difference": 4.85, "mean_absolute_difference_as_percent_of_the_mean_size": 25.1, "mean_absolute_difference_in_changes_between_members_as_percent_of_their_mean_size": 120.4}}}, {"quantity": "the free energy of the whole reaction with the neutral reagent, between separate molecules with no explicit water at 25 °C, in kJ/mol", "methods_and_checks": ["Each cluster is a free molecule, whose name gives the bond that breaks after a dash, or as atoms 1 and 2 of its SMILES, and one step's rate isn't a film's etch rate. The functionals' values are def2-TZVPD single points by PySCF 2.15.1, in SMD water unless another continuum is named, on B3LYP-D4's structures, which a learned potential proposed, and with B3LYP-D4's vibrations. Any CCSD(T) is Psi4 1.11's DLPNO, with MP2's correction to the basis limit and ωB97M-V's solvation. The separate reactants are the cluster alone, and the etchant with its waters, each at 1 mol/L but for water, which is pure.", "Against eight measured equilibria, ωB97M-V's net reactions are 28 kJ/mol (109%) too favourable for the four in which HF replaces a borate's OH, and 6 (47%) off on average for the rest."], "members": [{"member": "Ga(OH)₂(H₂O)–PH₂", "ωB97M-V": -54.9, "PBE0-D3(BJ)": -47.9, "r²SCAN-D4": -54.7, "LC-ωPBE-D3(BJ)": -55.5, "CCSD(T)": -52.4, "ωB97M-V in C-PCM": -61.3}, {"member": "Ga(OH)₂(H₂O)–AsH₂", "ωB97M-V": -39.3, "PBE0-D3(BJ)": -33.2, "r²SCAN-D4": -40.7, "LC-ωPBE-D3(BJ)": -42.1, "CCSD(T)": -36.9, "ωB97M-V in C-PCM": -44.6}], "agreement": {"margin": 4.0, "all methods": {"on_each_member's_sign": {"agree": 2, "disagree": 0}, "on_each_pair's_order": {"agree": 1, "disagree": 0}}, "PBE0-D3(BJ) against ωB97M-V": {"on_each_member's_sign": {"agree": 2, "disagree": 0}, "on_each_pair's_order": {"agree": 1, "disagree": 0}, "mean_difference": 6.55, "mean_absolute_difference_as_percent_of_the_mean_size": 13.9, "mean_absolute_difference_in_changes_between_members_as_percent_of_their_mean_size": 5.8}, "r²SCAN-D4 against ωB97M-V": {"on_each_member's_sign": {"agree": 2, "disagree": 0}, "on_each_pair's_order": {"agree": 1, "disagree": 0}, "mean_difference": -0.6, "mean_absolute_difference_as_percent_of_the_mean_size": 1.7, "mean_absolute_difference_in_changes_between_members_as_percent_of_their_mean_size": 10.3}, "LC-ωPBE-D3(BJ) against ωB97M-V": {"on_each_member's_sign": {"agree": 2, "disagree": 0}, "on_each_pair's_order": {"agree": 1, "disagree": 0}, "mean_difference": -1.7, "mean_absolute_difference_as_percent_of_the_mean_size": 3.6, "mean_absolute_difference_in_changes_between_members_as_percent_of_their_mean_size": 14.1}, "CCSD(T) against ωB97M-V": {"on_each_member's_sign": {"agree": 2, "disagree": 0}, "on_each_pair's_order": {"agree": 1, "disagree": 0}, "mean_difference": 2.45, "mean_absolute_difference_as_percent_of_the_mean_size": 5.2, "mean_absolute_difference_in_changes_between_members_as_percent_of_their_mean_size": 0.6}, "ωB97M-V in C-PCM against ωB97M-V": {"on_each_member's_sign": {"agree": 2, "disagree": 0}, "on_each_pair's_order": {"agree": 1, "disagree": 0}, "mean_difference": -5.85, "mean_absolute_difference_as_percent_of_the_mean_size": 12.4, "mean_absolute_difference_in_changes_between_members_as_percent_of_their_mean_size": 7.1}}}]}